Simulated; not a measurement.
{"stack_from_the_bottom_up": "Rh(111) | about 15 Å of melt-quenched TaN | Rh(111)", "subject": "The electrical resistance and the adhesion of a thin melt-quenched film between two conductors, as at the floor of a via in a chip's wiring.", "series": ["Conductors on both sides of about 15 Å of melt-quenched TaN (what changes is the conductor)", "Films of melt-quenched TaN between two crystals of Rh(111) (what changes is the film's thickness)"], "method": {"structure": "Plane-wave PAW r²SCAN in our DFT code, at 0 K, with a smooth cutoff centred on 510 eV and no spin–orbit coupling. The slab has 214 atoms and 75 Å², with vacuum beyond it and a dipole correction. Its crystals share one plane lattice, at which each bulk was relaxed along the normal. Each lead's outer planes keep that bulk's spacing, and the upper ones move as one block. The rest was relaxed with 12 k-points in the plane and 0.2 eV of Gaussian smearing, without spin.", "search": "The film's atoms were placed at random and heated to 5250 K between frozen leads, at a chosen density, on the learned potential PET-MAD-XS. It was cooled at once or within up to 7 ps (with every mass set to 40 u), and then briefly warmed to 700 K with the leads and its thickness free. Of 45 such quenches, PET-MAD picked the lowest that kept both leads whole and were nowhere much ordered, or else the least ordered. r²SCAN relaxed 3, which can order one further, and its lowest is given. So they're small samples of a very fast quench, chosen against order, and neither the film's lowest form nor a deposited film.", "resistance": "Landauer transmission at zero bias between two semi-infinite perfect crystals, from plane-wave PAW DFT in our DFT code, in r²SCAN, PBEsol and LAK (the meta-GGA of Lebeda, Aschebrock and Kümmel), all on one structure. The junction's potential comes from a slab of 334 atoms, with about 15 Å or more of each crystal, k-points that span 38 Å or more, a Gaussian smearing of 0.1 eV and no search for lower electronic states. Each crystal's potential comes from a bulk run of its own. The plane waves fade out smoothly around 510 eV in r²SCAN, 480 eV in PBEsol and 570 eV in LAK. The conductance per area, G, is averaged over the electrons' energies at 300 K, with the atoms at rest, and is summed over 74 inequivalent k-points in r²SCAN, on a fixed mesh of 12×12. With G₁ and G₂ the perfect crystals' ballistic conductances, the specific resistance is 1/G − (1/G₁ + 1/G₂)/2, a formula that takes the arriving electrons' directions to be randomised. 1 fΩ m² is 10⁻¹⁵ Ω m².", "adhesion": "The stack is parted at the weakest rigid cut that was found, which may run through the film, along one of its faces or just inside a lead. The rigid work of separation leaves each half's atoms as they were. The potentials ranked 78 partings, and r²SCAN their best 2. The relaxed work is the same cut's, and is lowered by any energy that the quenched film frees by rearranging, so that cut or another may relax to much less. The whole film is also parted rigidly from each lead, which strips off any of its light atoms that have bonded to that lead, and can leave one with no neighbour. Each half keeps the stack's plane lattice, and for the relaxed work was shaken and relaxed by r²SCAN, with no search for reconstructions. The energies are single points with 24 k-points and 0.15 eV of smearing, extrapolated to none, each with a search for lower electronic states, which tries other magnetic orders in r²SCAN only. PBEsol and RPBE use r²SCAN's structures, scaled evenly to their own mean volume of the two leads."}, "checks_and_errors": {"resistance": "This method missed its lab check. On sharp joins of 27 pairs of elemental metals, the main method differed from the resistances measured in cold, mostly sputtered multilayers by a factor of 1.8 on average, with 16 too high, and several off by over threefold. A magnet counted by a quarter of the sum of its two spins' resistances. Without the 4 pairs that mix most in those samples the mean factor was 1.6. Where two pairs' measurements differ by over 75%, it ordered them rightly 83% of the time. Through a layer of h-BN it was many orders of magnitude under the one measurement, whose transferred sheet may not have been in clean contact. We found no usable measurement for a conducting liner, a residue or a compound's join. As a second code, SIESTA with TBtrans repeated 88 of our smaller junctions in PBEsol, on the same structures and by the same formula. Of those, 53 had a liner or residue, and 81 were drawn at random. It gave no result on 2 more. It hadn't finished 2 more. Our DFT code's whole resistance differed from SIESTA's by a median 1.9%, and by at most 17%.", "adhesion": "Works of adhesion missed our lab check, on 12 similar pairs, nearly all with Cu. Clean cells at 0 K differed from the measurements, most of which were made hot, by 99% of their size on average (10 too high).", "our_tests_of_these_stacks": "In 12 stacks without a quenched film, longer leads with refined k-points moved the resistance by under 4%, but by 9% through graphene, and in eight denser k-points moved the work by under 1%. The other samples show how much the arrangement matters. No wider repeat or slower quench was tried.", "limits": "Each sample is one small periodic patch, whose atoms are at rest. Semilocal functionals can make an oxide or a nitride conduct too well."}, "layers_in_r²SCAN": {"lower Rh": {"crystal": "fcc", "surface_cells": 12, "principal_strains_in_the_plane_percent": [0.0, 0.0], "strain_along_the_normal_percent": 0.0}, "TaN": {"atoms": {"Ta": 47, "N": 47}, "atoms_per_nm2": 125.2, "range_of_their_heights_A": 13.43}, "upper Rh": {"crystal": "fcc", "surface_cells": 12, "principal_strains_in_the_plane_percent": [0.0, 0.0], "strain_along_the_normal_percent": 0.0, "least_angle_between_its_closest_rows_and_those_of_the_crystal_below_deg": 0, "orientation": "the lower lead's"}}, "resistance": {"by_method": {"r²SCAN": {"specific_resistance_fOhm_m2": 8.5, "conductance_per_fOhm_m2": 0.1117, "perfect_crystal's_ballistic_conductance_per_fOhm_m2": 2.22, "percent_of_channels_reflected": 95.0, "change_in_the_resistance_on_every_other_k_point_percent": 1.2}, "PBEsol": {"specific_resistance_fOhm_m2": 7.24, "conductance_per_fOhm_m2": 0.13, "perfect_crystal's_ballistic_conductance_per_fOhm_m2": 2.2, "percent_of_channels_reflected": 94.1, "change_in_the_resistance_on_every_other_k_point_percent": 0.6}, "LAK": {"specific_resistance_fOhm_m2": 9.52, "conductance_per_fOhm_m2": 0.1004, "perfect_crystal's_ballistic_conductance_per_fOhm_m2": 2.25, "percent_of_channels_reflected": 95.5, "change_in_the_resistance_on_every_other_k_point_percent": 0.1}}, "range_across_methods_as_percent_of_their_mean": 27.1, "what_it_adds_to_a_via_of_10_by_10_nm_in_r²SCAN_ohm": 85.0}, "adhesion": {"the weakest cut": {"rigid_work_of_separation_J_m2": {"r²SCAN": 3.5, "PBEsol": 3.91, "RPBE": 2.77}, "relaxed_work_of_separation_J_m2": {"r²SCAN": 3.3, "PBEsol": 3.74, "RPBE": 2.59}, "where": "The cut leaves the film whole, and tears 12 Rh from the upper lead (whose planes have 12).", "work_functions_of_the_relaxed_faces_in_r²SCAN_eV": {"lower half": 4.82, "upper half": 5.12}}, "lower Rh | TaN": {"rigid_work_of_parting_the_whole_film_from_that_lead_J_m2": {"r²SCAN": 5.8, "PBEsol": 5.96, "RPBE": 5.0}}, "TaN | upper Rh": {"rigid_work_of_parting_the_whole_film_from_that_lead_J_m2": {"r²SCAN": 6.11, "PBEsol": 6.29, "RPBE": 5.3}}}, "other_samples": [{"r²SCAN_energy_over_the_given_form_J_m2": 0.019, "r²SCAN_specific_resistance_fOhm_m2": 8.13, "r²SCAN_rigid_work_of_separation_J_m2": 3.55, "r²SCAN_relaxed_work_of_separation_J_m2": 3.37, "notes": ["The film is disordered, apart from any layering.", "The cut leaves the film whole, and tears 12 Rh from the upper lead (whose planes have 12).", "As the halves relaxed, none of the film's 94 atoms moved by over 0.5 Å, and the furthest went 0.2 Å."]}, {"r²SCAN_energy_over_the_given_form_J_m2": 0.14, "r²SCAN_specific_resistance_fOhm_m2": 8.43, "r²SCAN_rigid_work_of_separation_J_m2": 3.55, "r²SCAN_relaxed_work_of_separation_J_m2": 3.39, "notes": ["The film is disordered, apart from any layering.", "The cut leaves the film whole, and tears 12 Rh from the upper lead (whose planes have 12).", "As the halves relaxed, none of the film's 94 atoms moved by over 0.5 Å, and the furthest went 0.2 Å."]}], "with_copper_for_comparison": {"Cu(111) | about 15 Å of melt-quenched TaN | Cu(111)": {"specific_resistance_fOhm_m2": {"r²SCAN": 6.39, "PBEsol": 5.81, "LAK": 6.71}, "rigid_work_of_separation_J_m2": {"r²SCAN": 2.88, "PBEsol": 3.02, "RPBE": 2.03}, "notes": ["The cut leaves the film whole, and tears 14 Cu from the upper lead (whose planes have 14)."]}}, "bonds_and_charges_in_r²SCAN": {"TaN": {"its_atoms": {"Ta": {"atoms": 47, "mean_bader_charge_e": 1.85, "mean_hirshfeld_moment_muB": 0.0}, "N": {"atoms": 47, "mean_bader_charge_e": -1.66, "mean_hirshfeld_moment_muB": 0.0}}, "their_neighbours": {"N-N": {"shortest_A": 2.41}, "N-Rh": {"shortest_A": 2.66}, "N-Ta": {"shortest_A": 1.97, "within_2.59_A": {"for_each_atom": 4.7, "mean_A": 2.18}}, "Ta-N": {"shortest_A": 1.97, "within_2.59_A": {"for_each_atom": 4.7, "mean_A": 2.18}}, "Ta-Rh": {"shortest_A": 2.46, "within_3.44_A": {"for_each_atom": 1.1, "mean_A": 2.77}}, "Ta-Ta": {"shortest_A": 2.64, "within_3.48_A": {"for_each_atom": 7.4, "mean_A": 3.12}}}, "the_leads'_atoms_that_it_touches_beyond_that_range": {"Rh": {"atoms": 24, "mean_bader_charge_e": -0.37, "mean_hirshfeld_moment_muB": -0.01}}}, "the leads' deeper relaxed planes": {"lower Rh": {"Rh": {"atoms": 24, "mean_bader_charge_e": 0.0, "mean_hirshfeld_moment_muB": -0.07}}, "upper Rh": {"Rh": {"atoms": 24, "mean_bader_charge_e": 0.0, "mean_hirshfeld_moment_muB": -0.07}}}, "net_bader_charge_e_per_nm2": {"lower Rh": -5.9, "TaN": 12.0, "upper Rh": -6.1}}, "notes": ["The film is disordered, apart from any layering: in its most ordered slice of 16 heavy atoms, the strongest Bragg peak off the normal has 0.82 of a lattice's amplitude, against 0.72 for random places.", "Of its 47 N atoms, the lower lead bonds to none and the upper to none.", "As the halves relaxed, none of the film's 94 atoms moved by over 0.5 Å, and the furthest went 0.3 Å.", "r²SCAN found moments of up to 0.4 μB in the stack, 0.4 μB in the lower half, 0.6 μB in the upper half, 0.4 μB in the rigid lower half and 0.6 μB in the rigid upper half, counting the slab's far faces. The other methods' single points lost them, so those moments may be an artefact of r²SCAN."], "structure": {"about": "The relaxed slab. Its first 24 atoms and its next 24 are perfect crystal, which the lower and the upper lead continue.", "cell_A": [[9.31, 0.0, 0.0], [-4.655, 8.0626, 0.0], [0.0, 0.0, 49.0]], "atoms_A": [["Rh", -3.103, 5.375, 8.694], ["Rh", 1.552, 0.0, 8.694], ["Rh", 1.552, 2.688, 8.694], ["Rh", 1.552, 5.375, 8.694], ["Rh", 6.207, 0.0, 8.694], ["Rh", 6.207, 2.688, 8.694], ["Rh", -0.776, 4.031, 8.694], ["Rh", -0.776, 6.719, 8.694], ["Rh", 3.879, 1.344, 8.694], ["Rh", 3.879, 4.031, 8.694], ["Rh", 3.879, 6.719, 8.694], ["Rh", -0.776, 1.344, 8.694], ["Rh", -3.879, 6.719, 6.5], ["Rh", 0.776, 1.344, 6.5], ["Rh", 0.776, 4.031, 6.5], ["Rh", 0.776, 6.719, 6.5], ["Rh", 5.431, 1.344, 6.5], ["Rh", 5.431, 4.031, 6.5], ["Rh", -1.552, 5.375, 6.5], ["Rh", 3.103, 0.0, 6.5], ["Rh", 3.103, 2.688, 6.5], ["Rh", 3.103, 5.375, 6.5], ["Rh", 7.758, 0.0, 6.5], ["Rh", -1.552, 2.688, 6.5], ["Rh", 0.675, 7.472, 39.337], ["Rh", 5.33, 2.096, 39.337], ["Rh", 5.33, 4.784, 39.337], ["Rh", -3.98, 7.472, 39.337], ["Rh", 0.675, 2.096, 39.337], ["Rh", 0.675, 4.784, 39.337], ["Rh", 3.003, 6.128, 39.337], ["Rh", 7.658, 0.753, 39.337], ["Rh", -1.652, 3.44, 39.337], ["Rh", -1.652, 6.128, 39.337], ["Rh", 3.003, 0.753, 39.337], ["Rh", 3.003, 3.44, 39.337], ["Rh", 1.451, 6.128, 41.531], ["Rh", 6.106, 0.753, 41.531], ["Rh", 6.106, 3.44, 41.531], ["Rh", -3.204, 6.128, 41.531], ["Rh", 1.451, 0.753, 41.531], ["Rh", 1.451, 3.44, 41.531], ["Rh", 3.778, 4.784, 41.531], ["Rh", 3.778, 7.472, 41.531], ["Rh", -0.877, 2.096, 41.531], ["Rh", -0.877, 4.784, 41.531], ["Rh", -0.877, 7.472, 41.531], ["Rh", 3.778, 2.096, 41.531], ["Rh", 8.505, 1.35, 15.325], ["Rh", -0.762, 4.04, 15.194], ["Rh", -0.747, 6.751, 15.449], ["Rh", 3.898, 1.374, 15.38], ["Rh", 3.928, 4.07, 15.36], ["Rh", 3.83, 6.742, 15.296], ["Rh", 1.574, 0.041, 15.494], ["Rh", 1.533, 2.697, 15.303], ["Rh", 1.59, 5.358, 15.256], ["Rh", 6.254, 0.045, 15.202], ["Rh", 6.223, 2.663, 15.224], ["Rh", -3.054, 5.379, 15.315], ["Rh", -1.551, 2.675, 13.028], ["Rh", -1.549, 5.381, 13.063], ["Rh", 3.091, 0.008, 13.107], ["Rh", 3.103, 2.686, 13.07], ["Rh", 3.101, 5.368, 13.072], ["Rh", 7.763, -0.004, 13.026], ["Rh", 0.779, 1.319, 13.062], ["Rh", 0.772, 4.014, 13.035], ["Rh", 0.755, 6.717, 13.068], ["Rh", 5.394, 1.346, 13.032], ["Rh", 5.434, 4.048, 13.032], ["Rh", -3.867, 6.728, 13.071], ["Rh", -2.324, 4.034, 10.853], ["Rh", -2.322, 6.721, 10.878], ["Rh", 2.331, 1.34, 10.868], ["Rh", 2.328, 4.028, 10.864], ["Rh", 2.322, 6.714, 10.852], ["Rh", 6.977, 1.342, 10.848], ["Rh", 0.004, 2.683, 10.851], ["Rh", 0.003, 5.375, 10.852], ["Rh", -0.001, 8.055, 10.866], ["Rh", 4.653, 2.692, 10.855], ["Rh", 4.649, 5.38, 10.87], ["Rh", -0.003, -0.005, 10.863], ["Rh", 3.006, 3.482, 32.738], ["Rh", 3.103, 6.125, 32.908], ["Rh", 7.697, 0.726, 32.699], ["Rh", -1.655, 3.441, 32.643], ["Rh", -1.648, 6.15, 32.639], ["Rh", 2.984, 0.78, 32.782], ["Rh", 5.341, 2.043, 32.799], ["Rh", 5.314, 4.723, 32.692], ["Rh", -3.968, 7.487, 32.509], ["Rh", 0.652, 2.06, 32.333], ["Rh", 0.598, 4.709, 32.83], ["Rh", 0.678, 7.452, 32.712], ["Rh", 3.773, 2.099, 35.002], ["Rh", 3.789, 4.797, 35.022], ["Rh", 3.796, 7.526, 35.002], ["Rh", -0.869, 2.114, 34.914], ["Rh", -0.911, 4.798, 34.999], ["Rh", -0.889, 7.469, 34.974], ["Rh", 6.115, 0.735, 34.98], ["Rh", 6.114, 3.427, 34.976], ["Rh", -3.209, 6.122, 34.946], ["Rh", 1.439, 0.756, 34.934], ["Rh", 1.451, 3.422, 34.978], ["Rh", 1.447, 6.125, 34.992], ["Rh", 4.551, 0.751, 37.175], ["Rh", 4.553, 3.442, 37.176], ["Rh", 4.558, 6.142, 37.174], ["Rh", -0.096, 0.767, 37.168], ["Rh", -0.102, 3.436, 37.163], ["Rh", -0.104, 6.126, 37.168], ["Rh", 2.229, 7.473, 37.181], ["Rh", 6.881, 2.094, 37.168], ["Rh", -2.438, 4.781, 37.172], ["Rh", -2.435, 7.475, 37.162], ["Rh", 2.222, 2.093, 37.176], ["Rh", 2.222, 4.781, 37.187], ["Ta", 1.104, 0.035, 22.355], ["Ta", 2.973, 2.177, 20.03], ["N", 3.143, 6.851, 24.486], ["Ta", -2.759, 4.818, 23.054], ["N", 0.763, 0.152, 18.597], ["Ta", 7.649, 1.88, 27.874], ["Ta", 2.452, 2.375, 30.577], ["N", -1.538, 3.093, 23.451], ["Ta", -1.547, 6.083, 20.19], ["N", 4.414, 1.598, 29.994], ["Ta", 5.302, 1.114, 25.286], ["Ta", 5.618, 3.833, 17.454], ["N", 1.981, 4.794, 23.099], ["N", 3.734, 2.216, 24.492], ["Ta", -1.051, 6.705, 25.193], ["N", 1.123, 5.057, 17.858], ["Ta", 6.537, 2.25, 21.895], ["Ta", 5.365, 0.103, 20.086], ["N", 0.373, 6.376, 29.875], ["Ta", -3.36, 5.833, 30.521], ["Ta", 5.148, 6.607, 17.449], ["Ta", 1.454, 5.343, 24.961], ["Ta", 3.763, 3.477, 22.758], ["N", 1.194, 2.954, 19.273], ["N", 7.354, 1.384, 25.716], ["N", -1.396, 3.237, 18.005], ["N", -0.555, 1.484, 21.602], ["N", 6.119, 0.191, 28.139], ["Ta", 4.929, 4.879, 20.205], ["N", 2.135, 1.915, 22.117], ["N", 2.585, 5.28, 26.784], ["N", 3.222, 0.137, 19.761], ["Ta", 0.039, 6.904, 27.871], ["N", 4.085, 7.967, 28.027], ["Ta", -0.792, 4.722, 30.427], ["N", 0.879, 7.2, 25.855], ["N", 0.043, 4.523, 21.263], ["N", 5.974, 0.852, 23.405], ["N", 3.128, 4.273, 20.912], ["Ta", 6.807, 1.48, 17.572], ["N", 4.612, 1.842, 21.382], ["Ta", 1.507, 5.185, 19.861], ["Ta", 1.69, 1.551, 25.46], ["Ta", 2.03, 6.805, 17.453], ["Ta", 8.089, 0.819, 23.789], ["N", -0.328, 5.057, 26.577], ["N", 4.245, 3.206, 18.774], ["N", 5.399, 2.644, 26.992], ["N", 3.375, 0.146, 26.697], ["N", 5.113, 5.684, 26.844], ["N", 7.413, 1.688, 29.948], ["N", -1.95, 6.272, 28.843], ["Ta", 3.818, 0.613, 22.976], ["N", 1.98, 6.926, 21.231], ["Ta", 3.738, 8.044, 19.775], ["Ta", 3.29, 0.167, 17.627], ["N", 5.239, 4.407, 29.215], ["Ta", 3.478, 6.172, 22.537], ["Ta", 5.301, 6.699, 24.874], ["Ta", -0.841, 3.06, 19.966], ["Ta", -3.23, 7.528, 27.693], ["N", -2.916, 5.416, 18.642], ["N", 2.355, 4.076, 29.332], ["N", 4.89, 6.762, 21.037], ["N", 1.025, 3.34, 24.773], ["Ta", -0.164, 0.375, 30.21], ["Ta", 3.754, 5.643, 28.503], ["Ta", 1.058, 3.856, 27.699], ["N", 3.545, 6.108, 18.758], ["Ta", -2.402, 4.653, 27.515], ["Ta", -0.907, 5.173, 17.534], ["N", 6.875, 1.482, 19.879], ["Ta", 2.829, 7.477, 26.405], ["Ta", 0.576, 3.102, 22.751], ["N", 1.882, 0.904, 29.231], ["N", 5.258, 0.183, 18.028], ["N", 3.152, 6.813, 30.107], ["N", -0.826, 3.65, 28.778], ["N", 6.771, 4.163, 20.885], ["N", 2.67, 2.762, 26.895], ["N", 4.791, 4.752, 24.128], ["Ta", -0.941, 3.256, 25.425], ["N", 0.182, 2.188, 26.921], ["Ta", 3.895, 1.602, 28.01], ["Ta", 4.224, 3.97, 25.989], ["Ta", 6.181, 0.107, 30.39], ["Ta", 0.367, 6.225, 22.391], ["Ta", -1.25, 7.737, 30.421], ["N", -1.761, 6.628, 22.179], ["Ta", 5.951, 2.97, 30.549], ["N", -2.462, 8.003, 24.22], ["Ta", 2.534, 3.552, 17.471], ["Ta", 1.947, 5.362, 30.877], ["Ta", 0.345, 1.798, 17.608]]}, "run_times": ["r²SCAN relaxation of a bulk crystal, in our DFT code (1 atoms): 6 s on 8 vCPUs (AMD EPYC).", "r²SCAN relaxation of the bulk crystals on their common plane lattice, in our DFT code (1 atoms): 7 s on 8 vCPUs (AMD EPYC).", "melting and quenching of the film with the learned potentials PET-MAD-XS and PET-MAD (214 atoms): 1,464 s on 16 vCPUs (Intel Xeon).", "r²SCAN relaxation of the stack, in our DFT code, in which at least one calculation stopped for want of memory, 3 runs (214 atoms): 2,076 to 5,927 s each on 32 vCPUs (AMD EPYC, Intel Xeon).", "r²SCAN relaxation of the stack, in our DFT code, 3 runs (214 atoms): 145 to 230 s each on one H100.", "r²SCAN single point, in our DFT code, 20 runs (48 to 214 atoms): 55 to 768 s each on one H100.", "search for the weakest rigid cut with the learned potentials PET-MAD-XS and PET-MAD, 3 runs (214 atoms): 153 to 335 s each on 16 vCPUs (AMD EPYC).", "r²SCAN single point, in our DFT code, 8 runs (48 atoms): 2,374 to 4,762 s each on 16 vCPUs (AMD EPYC, Intel Xeon, Intel Xeon 6975P-C).", "r²SCAN relaxation of one of the parted halves, in our DFT code, 2 runs (166 atoms): 46 to 51 s each on one H100.", "r²SCAN single point, in our DFT code, in which at least one calculation stopped for want of memory, 3 runs: 2,222 to 2,660 s each on 32 vCPUs (AMD EPYC 9755).", "PBEsol relaxation of a bulk crystal, in our DFT code (1 atoms): 5 s on 8 vCPUs (AMD EPYC).", "PBEsol single point, in our DFT code, 5 runs (154 to 214 atoms): 61 to 154 s each on one H100.", "RPBE relaxation of a bulk crystal, in our DFT code (1 atoms): 5 s on 8 vCPUs (AMD EPYC).", "RPBE single point, in our DFT code, 5 runs (154 to 214 atoms): 67 to 161 s each on one H100.", "r²SCAN relaxation of one of the parted halves, in our DFT code, 6 runs (48 atoms): 119 to 566 s each on 16 vCPUs (AMD EPYC, Intel Xeon).", "r²SCAN single point, in our DFT code, in which at least one calculation stopped for want of memory, 6 runs (48 atoms): 593 to 1,838 s each on 16 vCPUs (AMD EPYC 9R45, Intel Xeon, Intel Xeon 6975P-C).", "PBEsol single point, in our DFT code, 4 runs (48 to 60 atoms): 416 to 934 s each on 16 vCPUs (AMD EPYC, AMD EPYC 9755, Intel Xeon).", "RPBE single point, in our DFT code, 4 runs (48 to 60 atoms): 735 to 1,413 s each on 16 vCPUs (Intel Xeon, Intel Xeon 6975P-C).", "r²SCAN transmission in our DFT code, 3 runs (334 atoms): 237 to 244 s each on one H100.", "PBEsol transmission in our DFT code (334 atoms): 227 s on one H100.", "LAK transmission in our DFT code (334 atoms): 286 s on one H100.", "r²SCAN relaxation of one of the parted halves, in our DFT code (166 atoms): 912 s on 32 vCPUs (Intel Xeon)."]}